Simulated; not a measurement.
{"formula": "GaSbF6", "space_group": "C2/m", "property": "dielectric response", "method": {"name": "r²SCAN perturbation theory, at 0 K", "program": "dft", "known_error": "In our tests against measurements, in r²SCAN, electronic permittivities of main-group and closed-shell compounds were typically 4% too high (65 crystals)."}, "notes": ["The indices and the reflectance, at normal incidence, hold well below the gap and above the vibrations, and the polarisability is by Clausius and Mossotti's relation. A single permittivity is a mean over directions, and the single index and the reflectance follow from the mean electronic permittivity. The principal indices are listed lowest first, and the birefringence is their spread.", "Tensors have x along a and y in the plane of a and b, and a Born tensor is that of the atom at its site's listed position, with a row for each direction of the field. An element's sites are numbered in the structure's order.", "The listed frequencies are harmonic, at Γ and transverse, with each degenerate set given once, and a negative one is imaginary. Stability away from Γ wasn't calculated.", "The values leave out spin–orbit coupling.", "The remaining notes are on the crystal's structure and ground state.", "The gap of a halide in r²SCAN is typically 25 to 35% too narrow, by our tests."], "caution": "Some of these results are doubtful; see the notes after them.", "structure": {"cell": {"a": 9.471, "b": 5.776, "c": 5.498, "beta": 124.74}, "sites": [["Ga", "2a", 0, 0, 0], ["Sb", "2d", 0, 0.5, 0.5], ["F", "4i", 0.2297, 0, 0.1106], ["F", "8j", 0.0583, 0.2316, 0.2865]], "relaxed_in": "r²SCAN", "starting_structure": "a calculated one from the Alexandria database"}, "values": {"static_permittivity": null, "electronic_permittivity": 2.58, "ionic_permittivity": null, "refractive_index": 1.61, "principal_refractive_indices": [1.603, 1.605, 1.615], "birefringence": 0.012, "reflectance_below_the_gap": 0.054, "electronic_polarisability_Å3_per_formula_unit": 10.2, "static_permittivity_tensor": null, "electronic_permittivity_tensor": [[2.57, 0, 0], [0, 2.61, 0], [0, 0, 2.57]], "born_charges_e": [{"site": "Ga", "mean": 3.72, "tensor": [[3.63, 0, -0.59], [0, 3.87, 0], [0.63, 0, 3.66]]}, {"site": "Sb", "mean": 4.34, "tensor": [[4.28, 0, 0.26], [0, 4.4, 0], [-0.29, 0, 4.34]]}, {"site": "F1", "mean": -1.33, "tensor": [[-1.87, 0, -0.98], [0, -0.59, 0], [-1.06, 0, -1.54]]}, {"site": "F2", "mean": -1.35, "tensor": [[-1.04, 0.74, 0.57], [0.74, -1.77, -0.89], [0.44, -0.9, -1.23]]}], "infrared_active_frequencies_cm-1": [128, 128, 143, 150, 152, 156, 269, 272, 278, 395, 401, 405], "permittivity_that_each_adds": null, "other_optical_frequencies_cm-1": [-45, 108, 172, 235, 258, 276, 384, 391, 592], "highest_polar_longitudinal_frequency_cm-1": 576}, "ground_state": {"method": "r²SCAN", "program": "dft", "energy_above_hull_meV_per_atom": 98, "magnetic_order": "none"}, "notes_on_the_results": {"notes": ["The static permittivity is too unsure to count as a result. A vibration at Γ is imaginary, at 45i cm⁻¹, so in r²SCAN the crystal would distort, unless zero-point motion or heat holds it. The ions' response holds only at a minimum. Moving the atoms along the vibration at 45i cm⁻¹ would lower the space group to P-1. As calculated, the static permittivity would be 13.1 along b, and from 10.9 to 12.5 in the plane of a and c, with a mean of 12.2.", "The lowest optical vibration's kinetic energy is 100% F, and the highest one's 100% F.", "By site, the lowest vibration's kinetic energy is 99% F2.", "The structure's symmetry forbids piezoelectricity."]}, "run_times": {"this_property": ["r²SCAN DFPT Γ-point phonons, permittivity and Born charges with their ground state (8 atoms, 72 k-points, further k-points of its own for the field's response): 8 s on 16 vCPUs (AMD EPYC)."]}}